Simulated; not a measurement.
{"formula": "TiO2", "space_group": "I4_1/amd", "property": "point defect", "of": {"defect": "interstitial As"}, "method": {"name": "DD-RSH-CAM supercell at one k-point, with the atoms relaxed from where r²SCAN left them after a search in PBEsol, and corrected for its size, with r²SCAN's changes of energy in a larger supercell of 144 atoms", "program": "VASP 6.6.1, with our DFT code for the band gap and the permittivities, and pydefect 0.10.1 for the correction", "known_error": "This sort of defect wasn't checked systematically, but donors' levels deeper than 0.1 eV were 0.4 eV from measured ones on average, and anion vacancies' 0.2 eV; those tests had no larger supercell and no relaxation in the hybrid. This method failed a later check on impurities of many sorts, though it would have passed without the cases in Ge. It missed 6 of 24 measured levels, and we allowed at most a fifth. With each missed one put at a band edge, it was off by 19% of the gap on average, and a guess of mid-gap by 28%. That leaves out 82 more, which it hadn't settled or hadn't been run for. Of the 17 in hosts other than Ge it missed 3, and was off by 14%, against that guess's 25%."}, "notes": ["Charges from +5 to −3 were calculated, in a supercell of 72 atoms whose images lie 9.6 Å apart. There, at one mean-value k-point, away from Γ, VASP relaxed 32 defect structures with PBEsol, and then, with r²SCAN, the best at each charge that the defect held. A relaxation stops, often at its first step in the second functional, once it is predicted to gain under 4 meV more in the first or 8 meV in the second, and that gain is counted. One that runs out of steps may have up to 50 meV left. The size correction (after Kumagai and Oba) uses a static permittivity of 27 to 57 by axis.", "VASP then relaxed the perfect cell and four of the defect's structures in DD-RSH-CAM, on the same lattice. The perfect cell's atoms moved by up to 0.02 Å, which gained 0.13 eV, and the defect's structures were given the same moves beforehand. The valence-band top is the perfect cell's highest level, moved by r²SCAN's step from its k-point to the true top. The gap of 4.64 eV is DD-RSH-CAM's by our DFT code on r²SCAN's structure, plus the 0.07 eV by which relaxing widened it at the cell's k-point. DD-RSH-CAM's share of exact exchange falls from 100% at short range to 17% at long range, which is the inverse of the crystal's electronic permittivity, and is half way between at 0.3 Å. Where a band edge is made of d levels whose shell isn't full, DD-RSH-CAM's gap can be far too wide: by 1 to 3 eV in the monoxides from MnO to NiO (Liu et al., 2020, J. Phys.: Condens. Matter 32, 015502). In our tests it is 0.7 eV too wide in TiO₂, whose shell is empty, and in LiCoO₂, whose cobalt has no moment, it is 6.5 eV where HSE06 gives 4.2.", "Only its likeliest places were calculated, so a lower one may have been missed. Only the nearest neighbours are listed, so longer bonds may be left out.", "The remaining notes are on the crystal's structure and ground state.", "The gap in r²SCAN is typically 20 to 30% too narrow, by our tests."], "caution": "Some of these results are doubtful; see the notes after them.", "values": {"host_band_gap_eV": 4.64, "stable_charges": null, "transition_levels": [{"charges": "+5/+3", "above_valence_band_eV": null, "below_conduction_band_eV": null}, {"charges": "+3/+1", "above_valence_band_eV": null, "below_conduction_band_eV": null}, {"charges": "+1/0", "above_valence_band_eV": null, "below_conduction_band_eV": null}]}, "structure": {"origin_choice": 2, "cell": {"a": 3.778, "c": 9.583}, "sites": [["Ti", "4a", 0, 0.75, 0.125], ["O", "8e", 0, 0.25, 0.0823]], "relaxed_in": "r²SCAN", "starting_structure": "a measured one from the Crystallography Open Database"}, "ground_state": {"method": "r²SCAN", "program": "our DFT code", "energy_above_hull_meV_per_atom": 0, "magnetic_order": "none"}, "notes_on_the_results": {"notes": ["With r²SCAN, VASP also relaxed the states that are stable or nearly so in a larger supercell, of 144 atoms whose images lie 12.2 Å apart, and corrected them likewise. That changed their energies by +0.21 eV at +5, +0.14 eV at +4, +0.12 eV at +3 and −0.11 eV at +1. DD-RSH-CAM wasn't run in that cell, and its energies at those charges are given the same changes.", "As the Fermi level rises through the gap, the defect's charge seems to go from +5 to +3, then +1, then 0. (+5/+3) isn't settled: at a charge of +4, its electron might trap itself in so polar a crystal, and no distortion that would trap it was calculated. Whatever that state's energy, the charges +5 and +3 cross 3.82 eV above the valence-band top and 0.82 eV below the conduction-band bottom. The charge of +3 may not be stable at all, since the state at a charge of +4 may lie lower. (+3/+1) isn't settled: at a charge of +2, its electron might trap itself in so polar a crystal, and no distortion that would trap it was calculated. Whatever that state's energy, the charges +3 and +1 cross 4.47 eV above the valence-band top and 0.17 eV below the conduction-band bottom. The charge of +1 may not be stable at all, since the state at a charge of +2 may lie lower. (+1/0) is shallow: no deeper state of its electron was found, and a hydrogen-like model with a calculated band mass of 0.63 free-electron masses binds it by under 0.01 eV. No negative state was found to be stable in the gap.", "Counting from the valence-band top, the study from r²SCAN's energies, in HSE06's gap of 3.6 eV, has (+5/+3) unsettled at 2.90 eV; (+3/+2) not settled; (+2/+1) not settled; (+1/0) not settled. Not all of that study's levels are settled.", "At a charge of +1, it has 4 O at 1.89 to 2.27 Å. At a charge of +3, it has 4 O at 1.78 to 1.96 Å. At a charge of +5, it has 5 O at 1.71 to 1.79 Å, and one O atom has moved 0.7 Å towards it.", "The defect's own relaxation in DD-RSH-CAM gained 0.11 eV at +5, 0.13 eV at +4, 0.10 eV at +3 and 0.10 eV at +1.", "At a charge of +5 the correction for the cell's size is 1.8 eV. It takes the charge as a point, and hasn't been tested here at so high a charge, so what rests on that state is less sure than usual.", "These further numbers aren't settled. By DD-RSH-CAM's own states, at +5, +4, +3 and +1, (+5/+4) lies 0.25 eV inside the conduction band.", "This defect has settled charges or levels only in r²SCAN, so no other functional confirms them.", "Across a series of dopants between the atoms in this crystal, r²SCAN, HSE06 and DD-RSH-CAM mostly agree on the trend of the levels that all three give as values. Among 14 dopants, 55 pairs of those levels have the same charges and lie at least 5% of the gap apart in some functional, and all three put 48 of these pairs in the same order. That leaves out any level that one of them doesn't settle, on which they may agree less. On whether a dopant can turn positive, negative, both or neither anywhere in the gap, they agree for 9 of the 9 whose stable charges all three give."]}, "run_times": {"this_property": ["Our DFT code, r²SCAN DFPT permittivity and Born charges with their ground state (6 atoms, 200 k-points, further k-points of its own for the field's response): 10 s on 4 vCPUs (AMD EPYC).", "Our DFT code, RPA@r²SCAN dielectric matrix at one q-point with its ground state (6 atoms, 9 k-points, 614 empty bands, 150 eV screening cutoff): 5 s on 4 vCPUs (AMD EPYC).", "Our DFT code, DD-RSH-CAM single point (6 atoms, 147 k-points): 11 s on 16 vCPUs (AMD EPYC).", "Our DFT code, DD-RSH-CAM's screened stand-in single point with band energies (6 atoms, 147 k-points, bands at 5 k-points): 33 s on 16 vCPUs (AMD EPYC).", "Our DFT code, r²SCAN single point (6 atoms, 147 k-points): 3 s on 4 vCPUs (AMD EPYC).", "Our DFT code, HSE06 single point with band energies (6 atoms, 147 k-points, bands at 5 k-points): 23 s on 16 vCPUs (AMD EPYC).", "Our DFT code, r²SCAN single point with band energies (6 atoms, 243 k-points, bands at 4 k-points): 7 s on 4 vCPUs (AMD EPYC).", "Our DFT code, r²SCAN DFPT Γ-point phonons, permittivity and Born charges with their ground state (6 atoms, 200 k-points, further k-points of its own for the field's response): 23 s on 4 vCPUs (Intel Xeon).", "pydefect, finite-size charge corrections, 51 runs: 2 to 5 s each on 4 vCPUs, summing to 1.9 min.", "Its runs, timed or not, include those on the perfect crystal, and the semilocal search for the defect's structures."]}}